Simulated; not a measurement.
{"formula": "Hf5ZnSn3", "space_group": "P6_3/mcm", "property": "Mössbauer parameters", "of": {"nucleus": "119Sn"}, "method": {"name": "r²SCAN", "program": "dft", "known_error": "In our tests its isomer shifts missed 27 measured ones by 0.12 mm/s on average, and its splittings were typically a quarter off, and too large for tin(II)."}, "notes": ["The parameters are for atoms at rest. Velocities are for the γ ray of 23.87 keV. The splitting has the sign of eQVzz, for the excited level's tabulated quadrupole moment Q of −132 mb (Stone, IAEA, INDC(NDS)-0833, 2021).", "The isomer shift is against CaSnO₃ or SnO₂, from the density at the nucleus by a straight line that is fitted to the measured shifts of 27 sites. How well it ranks similar crystals hasn't been tested.", "Spin–orbit coupling is left out, which can move the gradients at and beside Hf and Sn. In our tests it moved some heavy elements' by next to nothing, and Bi's in Bi₂Se₃ by over half.", "Where the asymmetry is near 1, the signs and Vzz's axis say little."], "values": {"sites": {"Sn": {"isomer_shift_mm_per_s": 1.61, "quadrupole_splitting_mm_per_s": -0.64, "Vzz_1e21_V_per_m2": 6.79, "asymmetry": 0.95, "Vzz_axis": "along c"}}}, "structure": {"cell": {"a": 8.573, "c": 5.806}, "sites": [["Hf", "4d", "1/3", "2/3", 0], ["Hf", "6g", 0.2665, 0, 0.25], ["Zn", "2b", 0, 0, 0], ["Sn", "6g", 0.6137, 0, 0.25]], "relaxed_in": "r²SCAN", "starting_structure": "a calculated one from the Open Quantum Materials Database"}, "ground_state": {"method": "r²SCAN", "program": "dft", "energy_above_hull_meV_per_atom": 0, "magnetic_order": "none"}, "notes_on_the_results": {"notes": ["By Löwdin's projections, Sn's valence shell holds 1.28 s and 3.12 p electrons, of which the p orbital along the axis of Vzz holds 0.98 electrons, and the two across it 1.07 each on average. These counts move charge from anions to cations, so they compare only between sites with like neighbours, and to about 0.03 electron. In our tests an imbalance of under 0.2 electron followed the gradient poorly. In a few test crystals an s electron was worth about +3.6 mm/s of shift, and a p electron −0.4."]}, "run_times": {"this_property": ["r²SCAN single point with electric field gradients, 2 runs (18 atoms): 19 s (324 k-points) and 59 s (704 k-points) on 16 vCPUs (Intel Xeon).", "r²SCAN single point (18 atoms, 324 k-points): 39 s on 16 vCPUs (Intel Xeon).", "Together these used 31 vCPU-minutes."]}}